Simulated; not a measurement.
{"property": "core-level binding energies and their shifts (XPS)", "surface": "bare Al(111)", "species": "What this step leaves on the surface.", "step": "Dissociative adsorption, on bare Al(111): Hf(NMe₂)₄ dissociates at its bond to NMe₂", "equation": "Hf(NMe₂)₄ → Hf(NMe₂)₃* + NMe₂*", "notation": "A star marks what is bound to the surface. NMe₂ is dimethylamido.", "molecules": ["Hf(NMe₂)₄, tetrakis(dimethylamido)hafnium (TDMAH)"], "structure_from": "r²SCAN+rVV10 in our DFT code relaxed it, after a search with a learned potential. In that functional the step's energy is -1.32 eV, where a negative one is downhill. That doesn't show that the step occurs, and the product may have lower forms.", "series": ["Core levels after a step on several surfaces: Hf(NMe₂)₄ dissociates at its bond to NMe₂, changing the surface", "Core levels after a step on bare Al(111): M(NMe₂)₄ dissociates at its bond to NMe₂, changing the central atom M", "Core levels after a step on bare Al(111): HfL₄ dissociates at its bond to L, changing the ligand L"], "slab": "The slab was cut from the bulk crystal, with 4 atomic layers. The lowest 2 are held at the bulk's places. Here its cell has 64 Al, Hf, 8 C, 4 N and 24 H in all, on 1.10 nm², which makes 0.91 of the added species per nm².", "definition": "A binding energy is the energy that takes one electron out of that atom's core shell, with the other electrons relaxed and the nuclei held, as in the main line of an X-ray photoelectron spectrum (XPS). It counts from the Fermi level. For a shift from a gas, the clean face's work function is added. A shift is this line less the other, so that a positive one is a higher binding energy. Its initial-state part is the change in the depth of the shell's Kohn–Sham level without a hole, and its final-state part is the rest, which is negative where the hole is better screened. Satellites, multiplets and vibrations are left out.", "method": "Plane-wave PAW DFT in VASP 6.6.1, in r²SCAN, RPBE and PBEsol, all on that one structure, with a cutoff of 450 eV, real-space projectors, Gaussian smearing of 0.15 eV, a Γ-centred 3×3 mesh, and the Coulomb kernel cut off across the vacuum. The PAW files are Al_GW, Hf_sv_GW, C, N_GW and H. Each energy is the difference of two self-consistent total energies, with and without the hole (ΔSCF). The hole is spherical and has no spin, and the rest of the core is frozen. The runs have no spin. The electron goes to the Fermi level. Our own classical correction, for a charge and its mirror image with the calculated dipole, takes out the repulsion of the hole's periodic images. Charges are Bader's, from critic2, and count the hole's own. They're only a rough guide to a shift, since a hole makes its atom's basin swell, and the border between two atoms of one element moves easily. So a species' gain of Bader electrons overstates what the hole draws from the slab, most of all where its atom is bonded to the surface. A bond here is a distance within about 0.4 Å of the sum of two covalent radii.", "scale": "The calculation gives only differences, so each functional is made to match one measured line of each element, which no shift depends on: Hf 4f7/2 at 14.2 eV from the Fermi level in hafnium (as given by the X-Ray Data Booklet); N 1s at 405.52 eV in NH3 gas (as given by Jana and Herbert, 2023); C 1s at 290.84 eV in CH4 gas (as given by Wang and Chong, 2025); Al 2p3/2 at 72.7 eV from the Fermi level in aluminium (as given by Preobrajenski et al., 2021).", "known_errors": "Our lab check was on faces of metals, clean and with atoms or small molecules. r²SCAN missed 19 measured shifts of the substrate's own top atoms by 0.07 eV on average, or 20% of their mean size (RPBE by 0.06 eV and PBEsol by 0.06 eV), and by 0.1 at most, and had the right sign in 15 of the 15 of 0.2 eV or more. It missed 34 binding energies by 0.20 eV on average, or 0.05% (RPBE by 0.26 eV and PBEsol by 0.27 eV), and by 0.7 at most. In a change of those from one species or surface to another it missed by 0.29 eV, or 23% of the changes' mean size. That met our own marks. It had no case like this one, with such a species on this sort of substrate, so these values' errors may be larger. A transition metal's own line in a compound is less sure: r²SCAN missed 6 measured shifts of Ti, Cr, Fe and Co between gases by 0.45 eV on average, or 18% (HSE06 by 0.30 eV). The scale of Hf is set in a metallic crystal, and carries over to other materials less well. On such scales r²SCAN's binding energies of gases were off from measurements by -0.1 to +0.1 eV for Sn, -1.2 to -0.3 eV for Ti, -1.1 to -0.3 eV for Cr, +0.3 to +0.4 eV for Fe and +0.2 to +0.9 eV for Co (at most 0.3%), and no other element was tested. A distance between such a line and another element's has that error too, and shifts between like compounds should be surer. On the molecules by which we chose the PAW files, r²SCAN's shifts differed on average from those of all-electron PySCF, whose whole core relaxes, by 0.04 eV for Hf (2%; 3 molecules; 0.25 eV in the final-state part alone), 0.04 eV for N (1%; 8 molecules; 0.02 eV in the final-state part alone), 0.05 eV for C (1%; 10 molecules; 0.03 eV in the final-state part alone) and 0.15 eV for Al (6%; 6 molecules; 0.09 eV in the final-state part alone). In tests on Al, Cu or Ru, a line moved by 0.02 eV on average and 0.07 at most with the holes twice as far apart, at the same coverage (6 holes, in PBEsol); by 0.01 eV on average and 0.02 at most with a finer k-mesh (6 holes, in PBEsol); by 0.04 eV on average and 0.14 at most with a cutoff of 600 eV and exact projectors (6 holes, in r²SCAN). At the top of a tall species the holes' distance moved one by 0.11 eV. No thicker slab of a metal was tested. No shift of a surface species from a free molecule was checked against measurements, and such a one also has the error of the face's vacuum level. The lines are for this coverage, and include the field of the species in the other cells. In three PBEsol tests outside metals, a quarter of the coverage moved a line by 0.14 to 0.37 eV, or 14 to 27% of the species' change to the vacuum level. A line also depends on its structure: bonds 0.02 Å shorter moved one molecule's Hf 4f by 0.22 eV.", "substrate": {"about": "Its own lines are of a hole in a supercell of 64 atoms of the bulk crystal, at the slab's calculated lattice. The scales' crystals have lattices of their own, so even a pure metal's line can differ a little from the one that sets its scale.", "binding_energy_eV": {"Al 2p3/2": {"r²SCAN": 72.65, "RPBE": 72.64, "PBEsol": 72.64}}, "clean_face's_work_function_eV": {"r²SCAN": 4.07, "RPBE": 3.97, "PBEsol": 4.1}, "work_function_with_the_species_in_r²SCAN_eV": 3.1}, "lines": [{"line": "Hf 4f7/2", "atom": "Hf1", "which_is": "Hf in C6H18HfN3, bonded to 3 N, and to 3 Al of the surface", "atoms_like_it_with_itself": 1, "bond_lengths_ang": {"N": [2.02, 2.03, 2.23], "surface Al": [2.91, 2.97, 3.24]}, "height_over_the_clean_face's_outermost_heavy_atom_ang": 2.5, "binding_energy_eV": {"r²SCAN": 15.35, "RPBE": 15.25, "PBEsol": 15.15}, "shifts": [{"from": "free Hf(NMe2)4's Hf bonded to 4 N", "eV": {"r²SCAN": -0.77, "RPBE": -0.79, "PBEsol": -0.67}, "initial-state_part_in_r²SCAN_eV": 1.76, "final-state_part_in_r²SCAN_eV": -2.53}], "in_r²SCAN": {"bader_charge_without_and_with_the_hole_e": [1.94, 1.38], "species'_gain_of_bader_electrons_with_the_hole": 1.33, "correction_for_the_hole's_images_already_included_eV": 0.0}}, {"line": "N 1s", "atom": "N2", "which_is": "N in C2H6N, bonded to 2 C, and to Al of the surface", "atoms_like_it_with_itself": 1, "bond_lengths_ang": {"C": [1.44, 1.44], "surface Al": [1.84]}, "height_over_the_clean_face's_outermost_heavy_atom_ang": 2.4, "binding_energy_eV": {"r²SCAN": 397.63, "RPBE": 397.65, "PBEsol": 397.82}, "shifts": [{"from": "free Hf(NMe2)4's N bonded to 2 C and Hf", "eV": {"r²SCAN": -1.26, "RPBE": -1.29, "PBEsol": -1.21}, "initial-state_part_in_r²SCAN_eV": 0.69, "final-state_part_in_r²SCAN_eV": -1.95}], "in_r²SCAN": {"bader_charge_without_and_with_the_hole_e": [-1.5, -1.31], "species'_gain_of_bader_electrons_with_the_hole": 0.45, "correction_for_the_hole's_images_already_included_eV": -0.03}}, {"line": "C 1s", "atom": "C3", "which_is": "C in C6H18HfN3, bonded to 3 H and N", "atoms_like_it_with_itself": 6, "bond_lengths_ang": {"H": [1.09, 1.1, 1.1], "N": [1.45]}, "height_over_the_clean_face's_outermost_heavy_atom_ang": 4.5, "doubt": "With a hole in every cell the work function is under 2 eV, so the species probably draws too many electrons. In one such test, putting the holes twice as far apart cut those by 30%, and the line by 0.11 eV. The hole draws much of an electron from the slab, although it lies over 4 Å above the surface. That state may be weak in a spectrum, whose main line would then lie higher.", "binding_energy_eV": {"r²SCAN": 286.24, "RPBE": 286.22, "PBEsol": 286.2}, "shifts": [{"from": "free Hf(NMe2)4's C bonded to 3 H and N (the mean of 8 such atoms, at 290.92 eV in r²SCAN, which lie from 290.85 to 290.98)", "eV": {"r²SCAN": -0.61, "RPBE": -0.65, "PBEsol": -0.59}, "initial-state_part_in_r²SCAN_eV": 0.87, "final-state_part_in_r²SCAN_eV": -1.48}], "in_r²SCAN": {"bader_charge_without_and_with_the_hole_e": [0.37, -0.77], "species'_gain_of_bader_electrons_with_the_hole": 0.64, "range_of_the_like_atoms'_initial-state_shifts_from_this_one_eV": [-0.05, 0.48], "correction_for_the_hole's_images_already_included_eV": -0.11}}, {"line": "N 1s", "atom": "N4", "which_is": "N in C6H18HfN3, bonded to 2 C and Hf, and to Al of the surface", "atoms_like_it_with_itself": 1, "bond_lengths_ang": {"C": [1.47, 1.48], "Hf": [2.23], "surface Al": [2.04]}, "height_over_the_clean_face's_outermost_heavy_atom_ang": 2.5, "binding_energy_eV": {"r²SCAN": 399.04, "RPBE": 399.03, "PBEsol": 399.18}, "shifts": [{"from": "free Hf(NMe2)4's N bonded to 2 C and Hf", "eV": {"r²SCAN": 0.15, "RPBE": 0.09, "PBEsol": 0.15}, "initial-state_part_in_r²SCAN_eV": 2.12, "final-state_part_in_r²SCAN_eV": -1.97}], "in_r²SCAN": {"bader_charge_without_and_with_the_hole_e": [-1.45, -1.31], "species'_gain_of_bader_electrons_with_the_hole": 0.58, "correction_for_the_hole's_images_already_included_eV": -0.02}}, {"line": "N 1s", "atom": "N5", "which_is": "N in C6H18HfN3, bonded to 2 C and Hf", "atoms_like_it_with_itself": 2, "bond_lengths_ang": {"C": [1.45, 1.45], "Hf": [2.03]}, "height_over_the_clean_face's_outermost_heavy_atom_ang": 3.5, "doubt": "With a hole in every cell the work function is under 2 eV, so the species probably draws too many electrons. In one such test, putting the holes twice as far apart cut those by 30%, and the line by 0.11 eV.", "binding_energy_eV": {"r²SCAN": 398.24, "RPBE": 398.26, "PBEsol": 398.43}, "shifts": [{"from": "free Hf(NMe2)4's N bonded to 2 C and Hf", "eV": {"r²SCAN": -0.65, "RPBE": -0.68, "PBEsol": -0.6}, "initial-state_part_in_r²SCAN_eV": 1.22, "final-state_part_in_r²SCAN_eV": -1.87}], "in_r²SCAN": {"bader_charge_without_and_with_the_hole_e": [-1.29, -1.2], "species'_gain_of_bader_electrons_with_the_hole": 0.7, "range_of_the_like_atoms'_initial-state_shifts_from_this_one_eV": [0.0, 0.1], "correction_for_the_hole's_images_already_included_eV": -0.06}}, {"line": "C 1s", "atom": "C6", "which_is": "C in C2H6N, bonded to 3 H and N", "atoms_like_it_with_itself": 2, "bond_lengths_ang": {"H": [1.09, 1.1, 1.1], "N": [1.44]}, "height_over_the_clean_face's_outermost_heavy_atom_ang": 3.3, "binding_energy_eV": {"r²SCAN": 285.62, "RPBE": 285.6, "PBEsol": 285.6}, "shifts": [{"from": "free Hf(NMe2)4's C bonded to 3 H and N (the mean of 8 such atoms, at 290.92 eV in r²SCAN, which lie from 290.85 to 290.98)", "eV": {"r²SCAN": -1.22, "RPBE": -1.28, "PBEsol": -1.19}, "initial-state_part_in_r²SCAN_eV": 0.62, "final-state_part_in_r²SCAN_eV": -1.84}], "in_r²SCAN": {"bader_charge_without_and_with_the_hole_e": [0.39, -0.74], "species'_gain_of_bader_electrons_with_the_hole": 0.49, "correction_for_the_hole's_images_already_included_eV": -0.05}}, {"line": "Al 2p3/2", "atom": "Al7", "which_is": "surface Al bonded to 6 Al, and to N of the species", "atoms_like_it_with_itself": 1, "bond_lengths_ang": {"Al": [2.86, 2.88, 2.89, 2.89, 2.9, 2.91], "species N": [1.84]}, "height_over_the_clean_face's_outermost_heavy_atom_ang": 0.6, "binding_energy_eV": {"r²SCAN": 72.77, "RPBE": 72.81, "PBEsol": 72.8}, "shifts": [{"from": "the substrate's own line", "eV": {"r²SCAN": 0.12, "RPBE": 0.16, "PBEsol": 0.15}, "initial-state_part_in_r²SCAN_eV": -0.02, "final-state_part_in_r²SCAN_eV": 0.14}], "in_r²SCAN": {"bader_charge_without_and_with_the_hole_e": [0.99, -0.12], "correction_for_the_hole's_images_already_included_eV": 0.0}}, {"line": "Al 2p3/2", "atom": "Al8", "which_is": "surface Al bonded to 6 Al, and to N of the species", "atoms_like_it_with_itself": 1, "bond_lengths_ang": {"Al": [2.84, 2.84, 2.89, 2.89, 2.91, 2.91], "species N": [2.04]}, "height_over_the_clean_face's_outermost_heavy_atom_ang": 0.5, "binding_energy_eV": {"r²SCAN": 73.03, "RPBE": 73.05, "PBEsol": 73.03}, "shifts": [{"from": "the substrate's own line", "eV": {"r²SCAN": 0.38, "RPBE": 0.4, "PBEsol": 0.39}, "initial-state_part_in_r²SCAN_eV": 0.35, "final-state_part_in_r²SCAN_eV": 0.03}], "in_r²SCAN": {"bader_charge_without_and_with_the_hole_e": [0.74, -0.41], "correction_for_the_hole's_images_already_included_eV": 0.0}}, {"line": "Al 2p3/2", "atom": "Al9", "which_is": "surface Al bonded to 9 Al, and to Hf of the species", "atoms_like_it_with_itself": 3, "bond_lengths_ang": {"Al": "2.77 to 2.95", "species Hf": [2.97]}, "height_over_the_clean_face's_outermost_heavy_atom_ang": -0.1, "binding_energy_eV": {"r²SCAN": 72.37, "RPBE": 72.42, "PBEsol": 72.45}, "shifts": [{"from": "the substrate's own line", "eV": {"r²SCAN": -0.28, "RPBE": -0.22, "PBEsol": -0.19}, "initial-state_part_in_r²SCAN_eV": -0.27, "final-state_part_in_r²SCAN_eV": -0.01}], "in_r²SCAN": {"bader_charge_without_and_with_the_hole_e": [-0.19, -1.64], "range_of_the_like_atoms'_initial-state_shifts_from_this_one_eV": [-0.06, 0.26], "correction_for_the_hole's_images_already_included_eV": 0.0}}], "agreement_of_the_functionals": {"shifts_whose_sign_they_agree_on": 8, "shifts_whose_sign_they_disagree_on": 0, "other_shifts_within_0.1_eV_of_zero_in_one_or_more": 1, "their_mean_span": "0.07 eV, or 12% of the shifts' mean size"}, "clean_face's_top_atoms'_binding_energies_in_r²SCAN_eV": ["Al bonded to 9 Al, 0.0 Å deep: 72.58", "Al bonded to 12 Al, 2.3 Å deep: 72.63"], "structure": {"about": "In Å, with z along the outward normal. The atoms with lines are numbered, and the rest of the species and the slab's nearest atoms follow.", "cell_ang": [[11.281, 0.0, 0.0], [-5.641, 9.77, 0.0], [0.0, 0.0, 23.0]], "atoms": ["Hf1 0.00 0.00 0.00", "N2 -5.02 3.70 -0.01", "C3 2.25 -0.50 2.03", "N4 -1.97 -1.04 0.04", "N5 1.32 -1.11 1.08", "C6 -6.19 3.85 0.82", "Al7 -5.05 3.68 -1.86", "Al8 -2.16 -1.15 -1.98", "Al9 -0.85 1.31 -2.53", "C 0.21 3.10 1.05", "N -0.10 1.69 1.09", "C -0.62 1.31 2.40", "H -0.69 3.72 1.18", "H 0.92 3.37 1.85", "H 0.67 3.36 0.10", "H 0.09 1.58 3.20", "H -0.77 0.23 2.47", "H -1.58 1.80 2.62", "C -3.85 3.50 0.80", "H -3.97 2.64 1.48", "H -2.96 3.31 0.18", "H -3.63 4.38 1.43", "H -7.08 4.04 0.21", "H -6.08 4.69 1.53", "H -6.39 2.94 1.42", "C 1.59 -2.53 0.97", "H 1.45 -3.03 1.94", "H 2.62 -2.71 0.64", "H 0.93 -3.01 0.25", "H 2.07 0.57 2.11", "H 2.16 -0.96 3.02", "H 3.28 -0.65 1.69", "C -1.95 -2.36 0.71", "C -3.04 -0.24 0.67", "H -1.21 -3.02 0.25", "H -1.69 -2.25 1.78", "H -2.93 -2.85 0.64", "H -3.04 0.78 0.28", "H -4.03 -0.68 0.47", "H -2.91 -0.20 1.76", "Al 0.60 3.73 -2.54", "Al -2.23 2.08 -4.80", "Al 0.61 2.06 -4.76", "Al -2.24 3.73 -2.53", "Al -0.85 -0.38 -4.76", "Al -3.66 1.28 -2.54", "Al 1.95 1.22 -2.28", "Al 0.62 -1.24 -2.56", "Al -7.88 3.67 -2.50", "Al -6.45 6.10 -2.55", "Al -3.61 -3.60 -2.48", "Al -5.01 -1.18 -2.47", "Al -6.49 1.25 -2.46", "Al -3.61 6.12 -2.54", "Al -2.22 -2.78 -4.77", "Al -3.62 -0.38 -4.77", "Al -5.07 2.10 -4.76", "Al -6.44 4.49 -4.78", "Al -3.67 4.50 -4.78", "Al -7.84 -1.19 -2.47"]}, "run_times": ["the ground state of a slab in VASP, in PBEsol and then RPBE and then r²SCAN (101 atoms): 1,210 s on 16 vCPUs (AMD EPYC).", "a core hole of a slab in VASP, in PBEsol and then RPBE and then r²SCAN, 9 runs (101 atoms): 613 to 2,218 s each on 16 vCPUs (AMD EPYC, Intel Xeon)."]}